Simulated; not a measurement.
{"formula": "RbBiCu2F8", "space_group": "I422", "property": "magnetic ground state among collinear orders", "method": {"name": "r²SCAN", "program": "dft", "known_error": "On insulators without a U in our tests, it told rightly whether a magnet has a net moment or is an antiferromagnet in 124 of 135, missed measured ordered moments by 0.4 μB on average, and gave an order to 9 of 22 that really have none. Its competing phases and elements may have used any of our builds. Put on one zero, their energies agreed within 0.13 meV per atom in nine of ten, but about one magnetic run in fifty ended in another state."}, "notes": ["The moments are spins alone, and a site's is that within a sphere whose radius is about 0.4 of its atom's shortest bond.", "The values with spin–orbit coupling rest on a further run, with no atom moved and the spins started along c. All the others leave it out.", "With spin–orbit coupling a gap in r²SCAN is usually too narrow, so it needn't be nearer the real one than the gap without."], "caution": "Some of these results are doubtful; see the notes after them.", "structure": {"cell": {"a": 5.869, "c": 10.414}, "sites": [["Rb", "2a", 0, 0, 0], ["Bi", "2b", 0, 0, 0.5], ["Cu", "4d", 0, 0.5, 0.25], ["F", "16k", 0.1339, 0.3077, 0.6259]], "relaxed_in": "r²SCAN", "starting_structure": "a calculated one, made by putting other elements into a structure from the Materials Project or the Crystallography Open Database and relaxing it with the learned potential PET-OMat"}, "values": {"magnetic_order": "antiferromagnetic", "kind_of_order_is_decided_in_this_method": true, "net_moment_μB_per_formula_unit": 0.0, "site_moments_μB": {"Cu": [0.75, -0.75], "F": [0.05, -0.05]}, "with_spin_orbit": {"sizes_of_spin_moments_μB": {"Cu": 0.75}}, "without_it_on_the_same_k_points": {"sizes_of_spin_moments_μB": {"Cu": 0.75}}, "list_of_orders": [{"order": "the ground state's order (spins opposed in none of the Cu–Cu pairs at 4.15 Å and all at 5.21 Å)", "energy_meV_per_magnetic_atom": -2.8}, {"order": "spins opposed in half of the Cu–Cu pairs at 4.15 Å and none at 5.21 Å", "energy_meV_per_magnetic_atom": -2.3}, {"order": "spins opposed in half of the Cu–Cu pairs at 4.15 Å and all at 5.21 Å", "energy_meV_per_magnetic_atom": -2.1}, {"order": "spins opposed in half of the Cu–Cu pairs at 4.15 Å and half at 5.21 Å", "energy_meV_per_magnetic_atom": -2.1}, {"order": "spins opposed in all of the Cu–Cu pairs at 4.15 Å and none at 5.21 Å", "energy_meV_per_magnetic_atom": -1.4}, {"order": "parallel spins", "energy_meV_per_magnetic_atom": 0}]}, "ground_state": {"method": "r²SCAN", "program": "dft", "energy_above_hull_meV_per_atom": 30}, "notes_on_the_results": {"notes": ["By their coarse meshes of k-points, the list's energies can be several meV off.", "Spins are parallel out to 4.15 Å, and opposed in all of the Cu–Cu pairs at 5.21 Å and in none at 5.87 Å. The spins form alternating (001) layers, 5.2 Å apart.", "This is the lowest state found from eight collinear starts. The list's distances and energies, per Cu, are from rougher runs with fewer k-points, on the structure relaxed from parallel spins. With the full k-points, and relaxed only where that promised a gain, this state lies 2.8 meV per Cu below parallel spins. Relaxing this order promised next to no gain, so its structure is the one to which the parallel start relaxed. The list leaves out further states, from −0.9 up.", "Without a U, the gap in r²SCAN of a compound with moments on an open d shell can be several times too narrow."]}}